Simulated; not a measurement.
{"formula": "YCuSnSe3", "space_group": "P2_1/m", "property": "band gap", "method": {"name": "HSE06, without phonons or spin–orbit coupling, but for the values that name the coupling", "program": "dft", "known_error": "In our tests on 80 compounds of Cu or Ag, HSE06 missed the measured gap by 0.35 eV on average, and was usually too narrow."}, "notes": ["HSE06's band edges were sought on its k-mesh, at points where the ground state's bands lie at or near their edges, and where its own levels pointed to a narrower gap. So a place that symmetry doesn't fix is usually taken from those bands, and is only rough.", "The change that spin–orbit coupling makes to the gap is from HSE06 made self-consistent with it.", "Coordinates of k are in the reciprocal axes of the conventional cell."], "values": {"band_gap_eV": 1.68, "gap_type": "indirect", "valence_top_at": "near k = (0.35, 0.08, −0.46)", "conduction_bottom_at": "near k = (0, 0, 0.17)", "least_direct_gap_eV": 1.84, "least_direct_gap_at": "near k = (0, 0, 0.17)", "band_gap_with_spin_orbit_eV": 1.66, "least_direct_gap_with_spin_orbit_eV": 1.82}, "structure": {"cell": {"a": 8.422, "b": 4.005, "c": 8.856, "beta": 103.46}, "sites": [["Y", "2e", 0.1734, 0.25, 0.1699], ["Cu", "2e", 0.5784, 0.25, 0.5777], ["Sn", "2e", 0.6851, 0.25, 0.236], ["Se", "2e", 0.0691, 0.25, 0.8349], ["Se", "2e", 0.275, 0.25, 0.4946], ["Se", "2e", 0.5981, 0.25, 0.8635]], "relaxed_in": "r²SCAN+rVV10", "starting_structure": "a calculated one from the Alexandria database"}, "ground_state": {"method": "r²SCAN+rVV10", "program": "dft", "energy_above_hull_meV_per_atom": 50, "band_gap_eV": 1.17, "band_gap_with_spin_orbit_eV": 1.15, "magnetic_order": "none"}, "run_times": {"this_property": ["HSE06 single point with band energies, 2 runs (12 atoms): 28 s (12 k-points, bands at 2 k-points) and 49 s (48 k-points, bands at 4 k-points) on 16 vCPUs.", "HSE06+SOC single point with band energies (12 atoms, 12 k-points, bands at 2 k-points): 1.9 min on 32 vCPUs (Intel Xeon).", "Together these used 80 vCPU-minutes."]}}